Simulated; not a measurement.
{"formula": "Li6UTi2N6", "space_group": "P-31m", "property": "band gap", "method": {"name": "HSE06, without phonons or spin–orbit coupling", "program": "dft", "known_error": "We have no test on such magnets, and in our tests on four magnetic dioxides of actinides HSE06 missed the measured gap by 0.3 eV on average."}, "notes": ["Whether the gap is direct is judged in the zone of the magnetic cell, which is twice as large as the crystal's primitive cell and folds its bands.", "HSE06 can hold up moments and open a false gap in a compound that is really a metal, as many with one d electron or a mixed valence are.", "HSE06 with spin–orbit coupling isn't set up here for magnets.", "Spin–orbit coupling, which is left out, splits a partly filled f shell, and may change this gap markedly.", "The remaining notes are on the crystal's structure and ground state.", "A partly filled 5f shell has several states in r²SCAN, and a calculation can end in one that is up to 0.1 eV per atom above the lowest, with another gap and another ranking of the magnetic orders. In our tests, r²SCAN's volumes for metals with moments on uranium ran from 4% too small to 7% too large. In our tests against measurement, r²SCAN bound U₂N₃ too strongly, by 0.12 to 0.15 eV per atom, though it had UN's formation energy right.", "DFT can miss strong correlation in the 5f bands of uranium, so the real states at the Fermi level may be quite different.", "r²SCAN can give a metal moments that are too large, or that the real one lacks, and can choose the wrong order."], "caution": "Some of these results are doubtful; see the notes after them.", "structure": {"cell": {"a": 5.572, "c": 5.399}, "sites": [["Li", "6k", 0.3397, 0, 0.3788], ["U", "1a", 0, 0, 0], ["Ti", "2c", "1/3", "2/3", 0], ["N", "6k", 0.3393, 0, 0.7816]], "relaxed_in": "r²SCAN", "starting_structure": "a calculated one, made by putting other elements into a structure from the Materials Project or the Crystallography Open Database and relaxing it with the learned potential PET-OMat"}, "values": {"band_gap_eV": 0.91, "gap_type": "indirect", "least_direct_gap_eV": 0.95, "band_gap_with_spin_orbit_eV": null}, "ground_state": {"method": "r²SCAN", "program": "dft", "energy_above_hull_meV_per_atom": 67, "band_gap_eV": 0.0, "band_gap_with_spin_orbit_eV": 0.0, "magnetic_order": "antiferromagnetic"}, "notes_on_the_results": {"notes": ["HSE06's state is the lower of two that were found with the d or f orbitals filled differently, by 8 meV per atom.", "The structure was relaxed as a metal's, since r²SCAN leaves it no gap.", "The remaining notes are on the crystal's structure and ground state.", "The ground state's moments on uranium are the spins alone, without the orbital moments that spin–orbit coupling brings. The real moments on uranium, and their order, may be quite different, and in many such metals they vanish.", "The Ti ions lie on a symmetry axis and, by a rough count from the net moment, may have their d level partly filled, and no run started from a Jahn–Teller distortion that alternates from ion to ion. So r²SCAN could have missed a gap that needs such a distortion, or an order of the orbitals or charges.", "The ground state's bands, in r²SCAN, touch or overlap only slightly, and that functional can close a real gap.", "Spin–orbit coupling takes the ground state's density of states at the Fermi level from 0.15 to 0.20 per eV per atom."]}, "run_times": {"this_property": ["HSE06 single point with band energies (30 atoms, 75 k-points, bands at 9 k-points, spin-polarised): 19 min on 16 vCPUs (Intel Xeon).", "HSE06 single point with band energies, 2 runs (30 atoms, 75 k-points, spin-polarised): 6.8 min (bands at 9 k-points) and 8.7 min (bands at 10 k-points) on 32 vCPUs (Intel Xeon).", "PBEsol+U single point, 2 runs (30 atoms, 12 k-points, spin-polarised): 17 to 24 s each on 4 vCPUs (Intel Xeon).", "PBEsol+U search for the lowest filling of the orbitals (30 atoms, 12 k-points, spin-polarised, light settings): 5.1 min on 4 vCPUs (Intel Xeon).", "Together these used 14 vCPU-hours."]}}